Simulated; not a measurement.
{"formula": "La3ScTe4", "space_group": "Cmmm", "property": "plasma frequency and Fermi velocity", "method": {"name": "r²SCAN+rVV10", "program": "The DFT code and BoltzTraP2 26.3.1", "known_error": "In our tests on 28 metals, its plasma frequencies missed the measured ones by 13% in the median and were mostly too high, most of all in the magnets Fe and FeSn, at 1.7 and 2.6 times the measured."}, "notes": ["BoltzTraP2 interpolated the bands from 2445 irreducible k-points. The sums over the Fermi surface are at 300 K, without spin–orbit coupling. The plasma frequency is Drude's, unscreened. All electrons are taken to have one mean free path λ, which isn't calculated. Correlations that make electrons heavier are left out."], "structure": {"cell": {"a": 8.985, "b": 12.658, "c": 4.452}, "sites": [["La", "2a", 0, 0, 0], ["La", "4f", 0.25, 0.25, 0.5], ["Sc", "2b", 0.5, 0, 0], ["Te", "4h", 0.2712, 0, 0.5], ["Te", "4i", 0, 0.261, 0]], "relaxed_in": "r²SCAN+rVV10", "starting_structure": "a calculated one from the Alexandria database"}, "values": {"plasma_frequency_eV": 4.34, "rms_fermi_velocity_1e5_m_per_s": 5.65, "resistivity_times_mean_free_path_1e-16_ohm_m2": 15.7, "lowest_plasma_frequency_eV": 4.27, "highest_plasma_frequency_eV": 4.39, "resistivity_times_mean_free_path_along_best_axis_1e-16_ohm_m2": 15.3, "resistivity_times_mean_free_path_along_worst_axis_1e-16_ohm_m2": 16.3}, "ground_state": {"method": "r²SCAN+rVV10", "program": "dft", "energy_above_hull_meV_per_atom": 56, "magnetic_order": "none"}, "notes_on_the_results": {"notes": ["The plasma frequency is 4.39 eV along b, 4.37 along a and 4.27 along c, with a root mean square of 4.34. On their own k-mesh, these sums have 0.72 states per eV and atom at the Fermi level.", "The resistivity times λ is 15.3 × 10⁻¹⁶ Ω m² along b, 15.5 along a and 16.3 along c, with a harmonic mean of 15.7."]}, "run_times": {"this_property": ["r²SCAN+rVV10 single point with band energies, 10 runs (8 atoms, 225 k-points): from 12 s (bands at 65 k-points) to 42 s (bands at 1,223 k-points) on 16 vCPUs (AMD EPYC), summing to 3.6 min.", "BoltzTraP2, band interpolation and Boltzmann transport, 5 runs (8 atoms, 6 bands): from 4 s (65 irreducible k-points) to 43 s (2,445 irreducible k-points) on 4 vCPUs (AMD EPYC), summing to 67 s.", "Together these used 62 vCPU-minutes."]}}